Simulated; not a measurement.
{"series": "Exchange of Me in SiMeZ3 with H2O, in the gas", "what_changes": "the ligand Z, which stays", "about": "These values are gathered from the members' own records, and the series may have further members that aren't given here. A pair of members is compared in the methods that have both. The methods disagree on it if two put it in opposite orders, each by more than any stated margin, and it's otherwise too close to tell if one is within that margin. Signs are counted likewise. A percentage is null where the mean size is within the margin. Agreement between methods doesn't show that they're right.", "quantities": [{"quantity": "the reaction's enthalpy at 298 K, in kJ/mol", "methods_and_checks": ["Single points, in Gaussian bases, on PBE0-D3(BJ) structures, with shared vibrational and spin–orbit terms. CCSD(T) is in a triple-zeta basis, with MP2's correction to quadruple zeta. A member may never have been made. The check that follows covers only the members that are marked as within it. On 30 measured exchange enthalpies (nearly all the mean, per ligand, of replacing all of a centre's halides, methyls or hydrides with HF or water), ωB97M-V is off by a mean of 5 kJ/mol (11%), and passes the marks that were set beforehand."], "members": [{"member": "SiH3Me (Z = H)", "note": "It's within the check.", "ωB97M-V": -84.9, "PBE0-D3(BJ)": -77.9, "r²SCAN-D4": -87.0, "ωB97M(2)": -86.0, "CCSD(T)": -87.2}, {"member": "SiMe4 (Z = Me)", "note": "It's within the check.", "ωB97M-V": -102.2, "PBE0-D3(BJ)": -95.3, "r²SCAN-D4": -105.7, "ωB97M(2)": -102.9, "CCSD(T)": -103.1}, {"member": "SiMeCl3 (Z = Cl)", "note": "It's within the check.", "ωB97M-V": -88.9, "PBE0-D3(BJ)": -82.1, "r²SCAN-D4": -93.5, "ωB97M(2)": -89.6, "CCSD(T)": -91.2}, {"member": "SiMe(NMe2)3 (Z = NMe2, dimethylamido)", "note": "It's within the check.", "ωB97M-V": -115.1, "PBE0-D3(BJ)": -108.9, "r²SCAN-D4": -119.9, "ωB97M(2)": -115.9, "CCSD(T)": -116.7}, {"member": "SiMe(OMe)3 (Z = OMe, methoxo)", "note": "It's within the check.", "ωB97M-V": -110.3, "PBE0-D3(BJ)": -104.1, "r²SCAN-D4": -114.2, "ωB97M(2)": -111.1, "CCSD(T)": -113.5}], "agreement": {"margin": 4.0, "all methods": {"on_each_member's_sign": {"agree": 5, "disagree": 0}, "on_each_pair's_order": {"agree": 8, "disagree": 0, "too_close_to_tell": 2}}, "PBE0-D3(BJ) against ωB97M-V": {"on_each_member's_sign": {"agree": 5, "disagree": 0}, "on_each_pair's_order": {"agree": 9, "disagree": 0, "too_close_to_tell": 1}, "mean_difference": 6.62, "mean_absolute_difference_as_percent_of_the_mean_size": 6.6, "mean_absolute_difference_in_changes_between_members_as_percent_of_their_mean_size": 2.8}, "r²SCAN-D4 against ωB97M-V": {"on_each_member's_sign": {"agree": 5, "disagree": 0}, "on_each_pair's_order": {"agree": 9, "disagree": 0, "too_close_to_tell": 1}, "mean_difference": -3.78, "mean_absolute_difference_as_percent_of_the_mean_size": 3.8, "mean_absolute_difference_in_changes_between_members_as_percent_of_their_mean_size": 7.9}, "ωB97M(2) against ωB97M-V": {"on_each_member's_sign": {"agree": 5, "disagree": 0}, "on_each_pair's_order": {"agree": 9, "disagree": 0, "too_close_to_tell": 1}, "mean_difference": -0.82, "mean_absolute_difference_as_percent_of_the_mean_size": 0.8, "mean_absolute_difference_in_changes_between_members_as_percent_of_their_mean_size": 1.1}, "CCSD(T) against ωB97M-V": {"on_each_member's_sign": {"agree": 5, "disagree": 0}, "on_each_pair's_order": {"agree": 8, "disagree": 0, "too_close_to_tell": 2}, "mean_difference": -2.06, "mean_absolute_difference_as_percent_of_the_mean_size": 2.1, "mean_absolute_difference_in_changes_between_members_as_percent_of_their_mean_size": 6.5}}}, {"quantity": "the saddle point's enthalpy over the separate reactants at 298 K, in kJ/mol", "methods_and_checks": ["Single points, in Gaussian bases, on PBE0-D3(BJ) structures, with shared vibrational and spin–orbit terms. CCSD(T) is in a triple-zeta basis, with MP2's correction to quadruple zeta. A member may never have been made. The check that follows covers only the members that are marked as within it. A check on 9 measured activation energies (of β-hydride elimination from alkyls of B, Al and Ga, and of the decay of SiH4, Si2H6 and GeH4) missed its marks, as only 5 gave a saddle in PBE0. With ωB97M-V added for such saddles, 9 of the same cases give one, and ωB97M-V is off by a mean of 10 kJ/mol (6.3%), and most on Si2H6, whose saddle lies under its products. Its changes between like molecules are 83% off, and too few are clear for a verdict. Any complex of the two reactants isn't calculated here. Where a Lewis acid meets a base such as NH3 or H2O, the barrier from their complex can be higher by 100 kJ/mol or more."], "members": [{"member": "SiH3Me (Z = H)", "ωB97M-V": 187.5, "PBE0-D3(BJ)": 177.9, "r²SCAN-D4": 172.1, "ωB97M(2)": 195.4, "CCSD(T)": 197.0}, {"member": "SiMe4 (Z = Me)", "ωB97M-V": 196.9, "PBE0-D3(BJ)": 190.2, "r²SCAN-D4": 181.5, "ωB97M(2)": 204.0, "CCSD(T)": 205.3}, {"member": "SiMeCl3 (Z = Cl)", "ωB97M-V": 185.1, "PBE0-D3(BJ)": 176.5, "r²SCAN-D4": 171.0, "ωB97M(2)": 193.5, "CCSD(T)": 195.1}, {"member": "SiMe(NMe2)3 (Z = NMe2, dimethylamido)", "ωB97M-V": 195.1, "PBE0-D3(BJ)": 189.7, "r²SCAN-D4": 179.0, "ωB97M(2)": 201.3, "CCSD(T)": 202.7}, {"member": "SiMe(OMe)3 (Z = OMe, methoxo)", "ωB97M-V": 164.3, "PBE0-D3(BJ)": 156.7, "r²SCAN-D4": 146.7, "ωB97M(2)": 171.0, "CCSD(T)": 172.3}], "agreement": {"margin": 4.0, "all methods": {"on_each_member's_sign": {"agree": 5, "disagree": 0}, "on_each_pair's_order": {"agree": 8, "disagree": 0, "too_close_to_tell": 2}}, "PBE0-D3(BJ) against ωB97M-V": {"on_each_member's_sign": {"agree": 5, "disagree": 0}, "on_each_pair's_order": {"agree": 8, "disagree": 0, "too_close_to_tell": 2}, "mean_difference": -7.58, "mean_absolute_difference_as_percent_of_the_mean_size": 4.1, "mean_absolute_difference_in_changes_between_members_as_percent_of_their_mean_size": 13.7}, "r²SCAN-D4 against ωB97M-V": {"on_each_member's_sign": {"agree": 5, "disagree": 0}, "on_each_pair's_order": {"agree": 8, "disagree": 0, "too_close_to_tell": 2}, "mean_difference": -15.7, "mean_absolute_difference_as_percent_of_the_mean_size": 8.5, "mean_absolute_difference_in_changes_between_members_as_percent_of_their_mean_size": 10.2}, "ωB97M(2) against ωB97M-V": {"on_each_member's_sign": {"agree": 5, "disagree": 0}, "on_each_pair's_order": {"agree": 8, "disagree": 0, "too_close_to_tell": 2}, "mean_difference": 7.26, "mean_absolute_difference_as_percent_of_the_mean_size": 3.9, "mean_absolute_difference_in_changes_between_members_as_percent_of_their_mean_size": 7.4}, "CCSD(T) against ωB97M-V": {"on_each_member's_sign": {"agree": 5, "disagree": 0}, "on_each_pair's_order": {"agree": 8, "disagree": 0, "too_close_to_tell": 2}, "mean_difference": 8.7, "mean_absolute_difference_as_percent_of_the_mean_size": 4.7, "mean_absolute_difference_in_changes_between_members_as_percent_of_their_mean_size": 8.4}}}]}